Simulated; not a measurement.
{"formula": "Sr2Ag3Ga2", "space_group": "Cmcm", "property": "optical response and colour of a metal", "method": {"name": "r²SCAN", "program": "dft", "known_error": "In our tests on 21 metals, its reflectance near 633 nm missed the measured one by 4 percentage points in the median, but by 19 to 28 in copper, TiN and AuAl₂, and in an earlier test by 38 in VN."}, "notes": ["The spectrum is that of independent particles, without local fields or spin–orbit coupling. The free electrons' damping isn't calculated, but taken as 0.1 eV. The transitions between bands are smeared by 0.1 eV, and their lifetimes, which would smooth peaks and dips, are left out.", "A reflectance is a flat surface's at normal incidence, and the colour is that of its mirror reflection in daylight. They and ε are means over polarisations. The film is free-standing and has that mean ε, and the sunlight is AM1.5G. The sphere is far smaller than the wavelength, and a value for a range is a mean over photon energy.", "r²SCAN puts the filled d bands of Ag too high, so any transitions from them begin too low, in a true metal by some tenths of an eV.", "The lowest plasmon is taken as the first energy at which ε₁ rises through zero with an ε₂ under 2, or under 5 if that zero is sharp. The strongest peak of energy loss can lie far higher. Over 8 eV ε₁ often grazes zero, so the plasmon can be many eV wide, and another zero could have counted. Its energy hasn't been tested against measurement."], "values": {"unscreened_plasma_energy_of_free_electrons_eV": 3.58, "least_unscreened_plasma_energy_over_polarisations_eV": 2.97, "polarisation_of_plasmon_and_onset": "along a", "lowest_plasmon_eV": 10.73, "interband_onset_eV": null, "reflectance_percent": {"450 nm": 59, "550 nm": 58, "633 nm": 56, "650 nm": 56}, "permittivity_at_633_nm": {"ε1": -4.4, "ε2": 14}, "interband_ε2": {"0.5 eV": 78, "0.75 eV": 55, "1 eV": 36, "1.25 eV": 22, "1.5 eV": 17, "2 eV": 14, "3 eV": 7.6, "5 eV": 3.5}, "plasmonic_quality_−ε1/ε2_at_633_nm": 0.31, "colour_CIELAB": {"L*": 81, "a*": -1, "b*": -1, "C*": 1}, "sunlight_absorbed_by_an_opaque_piece_percent": 36, "daylight_through_a_10_nm_film_percent": 31, "width_of_hyperbolic_range_eV": 0.0, "absorption_of_a_small_sphere_in_water_um2_per_um3": {"400 to 700 nm": 23, "700 to 1350 nm": 6.4}, "mean_interband_ε2_from_800_to_2500_nm": 38}, "structure": {"cell": {"a": 4.535, "b": 20.033, "c": 7.439}, "sites": [["Sr", "4c", 0, 0.0583, 0.25], ["Sr", "4c", 0, 0.8399, 0.25], ["Ag", "4c", 0, 0.2226, 0.25], ["Ag", "8f", 0, 0.4362, 0.0646], ["Ga", "8f", 0, 0.3106, 0.5688]], "relaxed_in": "r²SCAN", "starting_structure": "a calculated one from the Alexandria database"}, "ground_state": {"method": "r²SCAN", "program": "dft", "energy_above_hull_meV_per_atom": 77, "magnetic_order": "none"}, "notes_on_the_results": {"notes": ["The free electrons' plasma energy is 3.58 eV (3.9 along a, 3.0 along b and 3.8 along c). The plasmon is given for light polarised along a, where the crystal conducts best. That polarisation's ε₁ first rises through zero at 1.70 eV, but with an ε₂ of 13 that is too damped to count as a plasmon. The lowest zero that is sharp, or has little loss, is the plasmon at 10.73 eV.", "For light polarised along a, the ε₂ of the transitions between bands is already over 1 at 0.3 eV, the lowest energy that is looked at, so no onset is given. A clear window, in which it stays under 1 just above the plasmon, is looked for only where the plasmon lies under 5 eV.", "At 633 nm, by axis, ε is 4.3 + 15i along a, −13 + 15i along b and −4.5 + 12i along c. Depending on the polarisation, it reflects 45% along a, 70% along b and 55% along c, a contrast of 24 points by the unrounded values.", "The absorption of a small sphere of it in water has no strong, clear peak between 0.5 and 5 eV, but rises to 109 μm² per μm³ by 5 eV. The sphere's plasmon needs ε₁ near −3.5 and a small ε₂.", "From 1.70 eV to 2.19 eV, ε₁ is negative for one polarisation and positive for another. But to count as hyperbolic it has to be larger in size than ε₂ in both, and no such range is 0.05 eV wide. Within that stretch it comes nearest at 1.92 eV, where ε is 4.2 + 14i along a, −13 + 15i along b and −5.3 + 12i along c."]}, "run_times": {"this_property": ["r²SCAN single point with independent-particle optics (14 atoms, 200 k-points, 100-point k-mesh for the optics, 219 bands, k·p interpolation between the k-points): 3.1 min on 4 vCPUs (AMD EPYC)."]}}